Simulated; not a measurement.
{"formula": "Cs2PdI2Br4", "space_group": "I4/mmm", "property": "Bader charges", "method": {"name": "r²SCAN+rVV10, with Bader's analysis of the density", "program": "our DFT code", "known_error": "In our tests on over 100 crystals, our DFT code's and VASP's mean charges of an element differed by 0.01 e in the median, and by about 0.3 e at most, in perchlorates, where our DFT code's match a calculation with all the electrons."}, "notes": ["A Bader charge is not an oxidation state: in a salt it's usually smaller, and in an alloy it also counts how the atoms share the space.", "Our own script averages the atoms' charges, and gives any maximum of the density on a bond between two like atoms of a non-metal or metalloid to those atoms.", "The values leave out spin–orbit coupling.", "The remaining notes are on the crystal's structure and ground state.", "With spin–orbit coupling a gap in r²SCAN+rVV10 is usually too narrow, so it needn't be nearer the real one than the gap without."], "caution": "The crystal's structure or ground state is in some doubt; see the notes after the results.", "structure": {"cell": {"a": 8.414, "c": 8.889}, "sites": [["Cs", "4d", 0, 0.5, 0.25], ["Pd", "2a", 0, 0, 0], ["I", "4e", 0, 0, 0.3382], ["Br", "8h", 0.2066, 0.2066, 0]], "relaxed_in": "r²SCAN+rVV10", "starting_structure": "a measured one from the Crystallography Open Database"}, "values": {"mean_charges_e": {"Cs": 0.85, "Pd": 0.48, "I": -0.12, "Br": -0.49}, "mean_basin_volumes_Å3": {"Cs": 38.0, "Pd": 16.5, "I": 41.2, "Br": 35.0}}, "ground_state": {"method": "r²SCAN+rVV10", "program": "our DFT code", "energy_above_hull_meV_per_atom": 0, "magnetic_order": "none"}, "notes_on_the_results": {"notes": ["The remaining notes are on the crystal's structure and ground state.", "In our tests on compounds of Rh, Ir, Pd, Pt or Au with oxygen or a halogen, so narrow a gap in r²SCAN+rVV10 was typically 45 to 65% narrower than HSE06's, which may itself be too wide."]}, "run_times": {"this_property": ["Our DFT code, r²SCAN+rVV10 single point with Bader charges (9 atoms, 5×5×5 k-mesh): 22 s on 4 vCPUs (AMD EPYC)."]}}